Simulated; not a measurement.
{"material": "amorphous Mg₀.₆Ti₀.₄O₁.₄ on GaAs", "family": "amorphous insulators on silicon, germanium and other cubic channels", "design": {"channel": "GaAs", "host": "Mg", "guest": "Ti", "share": 0.4, "nitrogen": 0}, "what": "one periodic stack of amorphous Mg₀.₆Ti₀.₄O₁.₄ and GaAs(001), with two interfaces", "formula": "Ga48Mg36Ti24As40O96", "method": "A stack is periodic, with two abrupt interfaces on GaAs(001), and has no native oxide, interlayer, hydrogen or fixed charge. Both of the channel's faces end in Ga. The insulator has just enough extra anions to take the electrons of the faces' cut bonds. The insulator was melted and quenched between the faces by the learned potential PET-MAD, with every mass set to 25 u, under restraints that keep the channel whole, its back bonds free of anions, the anions apart and the film unpolarised. Then r²SCAN relaxed it for up to about eight steps at one k-point, with the channel's inner planes held, and lined up the two sides by the potentials at their atoms. The insulator's edges are medians over 6 cells of the glass alone, which PET-MAD quenched and r²SCAN relaxed. They are from PBE0 with 1/ε∞ of exact exchange, in one snapshot of PET-MAD's zero-point and 300 K vibrations. The channel's edges are HSE06's at r²SCAN's lattice, with the valence edge raised as spin–orbit coupling raises r²SCAN's. The code is our DFT code, but for the channel's lattice and spin–orbit shift and the glass's ε∞, which are VASP's.", "check_against_measurements": {"summary": "This method failed its check, against internal photoemission from one group on 12 channels and photoemission from seven groups on silicon. Between channels, a change in the insulator's conduction edge over the channel's valence edge was 0.68 eV off (root mean square), where 0.5 was allowed and predicting no change gives 0.70. A change of insulator was 0.69 eV off for electrons, against 0.64, and 0.87 for holes, against 0.92. Without silica, both were about twice as far off as predicting no change. Against internal photoemission, the conduction edges of insulators other than silica lay 0.5 eV too low on silicon, on average, and 0.5 eV too high on germanium. Barriers for holes were 0.7 eV too high on average, and Al₂O₃'s and HfO₂'s on silicon 0.9 to 2.3 eV too high. Nine of the alloy channels weren't compared, SiGe among them. The channel's gap, which the barrier for electrons subtracts, is unchecked, as are the density, the permittivity and the bonds.", "properties": {}}, "caveats": ["The potential feels no long-range field, and it sets where the ions near the interface end up, and so the interface's dipole. Melting eight pairs again in r²SCAN moved their mean barriers by up to 0.7 eV, and the standard errors leave that out.", "A stack has a gap if r²SCAN gives it over 0.3 eV at its one k-point. The others are averaged in, and the mean is unsound if they are the majority.", "By our own rule, a cell is partly crystallised if its cations' strongest Bragg peak is over half a perfect crystal's. Glassy ones have 0.15 to 0.4 of it, and some lie between.", "The hybrid's gaps of these glasses can miss those of real films by about 2 eV either way. Silica's is 9.9 eV against a measured 8.9 (Afanas'ev and Stesmans, 2000)."], "this_stack": {"electron_barrier_ev": 1.734, "hole_barrier_ev": 2.885, "r2scan_gap_at_one_k_point_ev": 1.568}, "mean_of_all_stacks": {"electron_barrier_ev": 1.76, "hole_barrier_ev": 2.858, "percent_with_a_gap": 100.0}, "partly_crystallised": false, "strongest_bragg_peak_of_the_cations": 0.184, "mean_atom_of_the_channel_faces": {"bonds_to_insulator_anions": 2.0, "bonds_to_insulator_cations": 0.5, "bonds_along_the_face": 0.0, "share_with_under_four_bonds": 0.0}, "largest_force_left_ev_angstrom": 0.048, "quench_ps": 14.4, "structure_from_learned_potential": {"lattice_angstrom": [[11.336, 0.0, 0.0], [0.0, 11.336, 0.0], [0.0, 0.0, 31.792]], "sites_fractional": [["Ga", 0.9859, 0.9856, 0.4365], ["Ga", 0.2684, 0.2732, 0.4452], ["Ga", 0.9884, 0.5083, 0.4443], ["Ga", 0.1914, 0.7146, 0.4572], ["Ga", 0.4853, 0.0325, 0.4554], ["Ga", 0.7801, 0.2957, 0.4554], ["Ga", 0.4724, 0.4833, 0.4428], ["Ga", 0.7724, 0.7787, 0.4445], ["As", 0.1224, 0.3802, 0.4031], ["As", 0.3723, 0.1309, 0.4001], ["As", 0.1268, 0.8635, 0.401], ["As", 0.3567, 0.6317, 0.4075], ["As", 0.6291, 0.3786, 0.4038], ["As", 0.8685, 0.1405, 0.405], ["As", 0.6123, 0.8869, 0.4094], ["As", 0.8703, 0.633, 0.3985], ["Ga", 0.0008, 0.2516, 0.3579], ["Ga", 0.2506, 0.9977, 0.3572], ["Ga", 0.0, 0.7491, 0.3548], ["Ga", 0.2492, 0.5019, 0.3578], ["Ga", 0.504, 0.2521, 0.3571], ["Ga", 0.7428, 0.0032, 0.3605], ["Ga", 0.4976, 0.7542, 0.3612], ["Ga", 0.7488, 0.5018, 0.3565], ["As", 0.125, 0.125, 0.312], ["As", 0.375, 0.375, 0.312], ["As", 0.125, 0.625, 0.312], ["As", 0.375, 0.875, 0.312], ["As", 0.625, 0.125, 0.312], ["As", 0.875, 0.375, 0.312], ["As", 0.625, 0.625, 0.312], ["As", 0.875, 0.875, 0.312], ["Ga", 0.0, 0.0, 0.2674], ["Ga", 0.25, 0.25, 0.2674], ["Ga", 0.0, 0.5, 0.2674], ["Ga", 0.25, 0.75, 0.2674], ["Ga", 0.5, 0.0, 0.2674], ["Ga", 0.75, 0.25, 0.2674], ["Ga", 0.5, 0.5, 0.2674], ["Ga", 0.75, 0.75, 0.2674], ["As", 0.125, 0.375, 0.2229], ["As", 0.375, 0.125, 0.2229], ["As", 0.125, 0.875, 0.2229], ["As", 0.375, 0.625, 0.2229], ["As", 0.625, 0.375, 0.2229], ["As", 0.875, 0.125, 0.2229], ["As", 0.625, 0.875, 0.2229], ["As", 0.875, 0.625, 0.2229], ["Ga", 0.0, 0.25, 0.1783], ["Ga", 0.25, 0.0, 0.1783], ["Ga", 0.0, 0.75, 0.1783], ["Ga", 0.25, 0.5, 0.1783], ["Ga", 0.5, 0.25, 0.1783], ["Ga", 0.75, 0.0, 0.1783], ["Ga", 0.5, 0.75, 0.1783], ["Ga", 0.75, 0.5, 0.1783], ["As", 0.125, 0.125, 0.1337], ["As", 0.375, 0.375, 0.1337], ["As", 0.125, 0.625, 0.1337], ["As", 0.375, 0.875, 0.1337], ["As", 0.625, 0.125, 0.1337], ["As", 0.875, 0.375, 0.1337], ["As", 0.625, 0.625, 0.1337], ["As", 0.875, 0.875, 0.1337], ["Ga", 0.0007, 0.0022, 0.087], ["Ga", 0.2504, 0.249, 0.0895], ["Ga", 0.0011, 0.503, 0.0892], ["Ga", 0.2529, 0.7451, 0.0882], ["Ga", 0.5049, 0.9997, 0.0901], ["Ga", 0.7525, 0.2426, 0.088], ["Ga", 0.5043, 0.4976, 0.0894], ["Ga", 0.7545, 0.7478, 0.0888], ["As", 0.1286, 0.3786, 0.0463], ["As", 0.3868, 0.1305, 0.0453], ["As", 0.1286, 0.8708, 0.0422], ["As", 0.3824, 0.6194, 0.0435], ["As", 0.6277, 0.3704, 0.0441], ["As", 0.8797, 0.1282, 0.0396], ["As", 0.6372, 0.8824, 0.0462], ["As", 0.8835, 0.6291, 0.0421], ["Ga", 0.9917, 0.2818, 0.9985], ["Ga", 0.2793, 0.9844, 0.0063], ["Ga", 0.9993, 0.7599, 0.9932], ["Ga", 0.272, 0.4741, 0.0006], ["Ga", 0.4945, 0.2652, 0.9957], ["Ga", 0.7794, 0.9742, 0.9964], ["Ga", 0.5052, 0.7622, 0.0061], ["Ga", 0.775, 0.4785, 0.004], ["Mg", 0.9294, 0.9462, 0.5195], ["O", 0.2769, 0.5536, 0.8654], ["Mg", 0.1959, 0.6605, 0.9153], ["Mg", 0.5864, 0.0245, 0.6314], ["O", 0.3339, 0.2663, 0.8955], ["Mg", 0.9889, 0.175, 0.9058], ["O", 0.9826, 0.9622, 0.6365], ["O", 0.0225, 0.2538, 0.7515], ["O", 0.9857, 0.8392, 0.5618], ["Mg", 0.4524, 0.7211, 0.6744], ["O", 0.5952, 0.237, 0.8702], ["Mg", 0.7485, 0.7445, 0.672], ["Mg", 0.4302, 0.6833, 0.8657], ["O", 0.2357, 0.5278, 0.9494], ["Mg", 0.6991, 0.9435, 0.7199], ["O", 0.1616, 0.1132, 0.7919], ["O", 0.7867, 0.0938, 0.7388], ["O", 0.2101, 0.0333, 0.6305], ["O", 0.2378, 0.1417, 0.7039], ["O", 0.5341, 0.499, 0.4962], ["O", 0.4281, 0.9104, 0.6613], ["O", 0.7068, 0.397, 0.8037], ["O", 0.8157, 0.0112, 0.5605], ["Ti", 0.5069, 0.2679, 0.6098], ["O", 0.4934, 0.5426, 0.6851], ["Mg", 0.9613, 0.7781, 0.7693], ["O", 0.6412, 0.1625, 0.5977], ["O", 0.2082, 0.7685, 0.51], ["Mg", 0.2425, 0.2182, 0.9468], ["O", 0.8624, 0.4683, 0.7354], ["Ti", 0.8338, 0.4887, 0.7899], ["O", 0.7258, 0.2828, 0.5117], ["Ti", 0.5324, 0.355, 0.7707], ["O", 0.4001, 0.3416, 0.737], ["O", 0.4005, 0.1191, 0.836], ["Ti", 0.0248, 0.2745, 0.8113], ["Ti", 0.2154, 0.0589, 0.5026], ["O", 0.0061, 0.4756, 0.6537], ["Mg", 0.8172, 0.4278, 0.9171], ["Ti", 0.294, 0.751, 0.7745], ["Mg", 0.9484, 0.0778, 0.7599], ["O", 0.4807, 0.6745, 0.6114], ["O", 0.0525, 0.9838, 0.7187], ["Ti", 0.2058, 0.0153, 0.7518], ["O", 0.8929, 0.5711, 0.557], ["Ti", 0.978, 0.844, 0.686], ["Ti", 0.4862, 0.5859, 0.541], ["O", 0.7217, 0.0166, 0.9435], ["Mg", 0.21, 0.2862, 0.7408], ["Mg", 0.2597, 0.211, 0.6386], ["Ti", 0.4606, 0.1658, 0.8849], ["O", 0.4164, 0.7651, 0.8113], ["Mg", 0.2459, 0.2023, 0.8386], ["O", 0.8216, 0.2506, 0.9093], ["O", 0.8492, 0.8374, 0.7192], ["O", 0.232, 0.6023, 0.7798], ["Ti", 0.6212, 0.6173, 0.9207], ["Ti", 0.2871, 0.4852, 0.8131], ["Ti", 0.5503, 0.7747, 0.7641], ["O", 0.9257, 0.9295, 0.7981], ["O", 0.7971, 0.2792, 0.6813], ["O", 0.8929, 0.1606, 0.8182], ["O", 0.0465, 0.2416, 0.6574], ["O", 0.6192, 0.3723, 0.6287], ["Mg", 0.4069, 0.068, 0.6952], ["Mg", 0.0854, 0.0785, 0.6695], ["Mg", 0.5615, 0.7989, 0.5794], ["O", 0.7486, 0.5811, 0.6519], ["Ti", 0.3691, 0.9182, 0.9279], ["Ti", 0.7473, 0.6997, 0.8428], ["O", 0.1245, 0.6227, 0.5917], ["O", 0.6131, 0.7763, 0.7092], ["O", 0.5898, 0.0935, 0.693], ["O", 0.0538, 0.7382, 0.9386], ["Mg", 0.7332, 0.4516, 0.6908], ["O", 0.6009, 0.922, 0.7746], ["O", 0.6389, 0.5585, 0.565], ["O", 0.4774, 0.7374, 0.5275], ["O", 0.3811, 0.344, 0.6447], ["Mg", 0.2927, 0.3548, 0.5448], ["O", 0.2702, 0.0385, 0.9477], ["Mg", 0.1278, 0.5753, 0.6867], ["O", 0.486, 0.552, 0.9069], ["O", 0.8142, 0.8379, 0.8697], ["Ti", 0.7583, 0.6531, 0.5445], ["O", 0.6035, 0.7444, 0.8774], ["O", 0.0896, 0.2337, 0.8623], ["Ti", 0.3534, 0.96, 0.615], ["Mg", 0.7623, 0.2712, 0.6203], ["Ti", 0.0409, 0.3494, 0.6167], ["O", 0.4826, 0.9486, 0.5784], ["O", 0.9682, 0.0089, 0.8889], ["O", 0.9064, 0.7578, 0.6414], ["O", 0.7367, 0.7829, 0.5768], ["O", 0.397, 0.7471, 0.7323], ["O", 0.3568, 0.3409, 0.9761], ["Mg", 0.9093, 0.5929, 0.6221], ["O", 0.058, 0.7251, 0.711], ["O", 0.4567, 0.3034, 0.5581], ["Mg", 0.0627, 0.688, 0.5375], ["Mg", 0.5388, 0.3006, 0.5026], ["O", 0.1802, 0.3174, 0.5912], ["Ti", 0.3667, 0.4468, 0.688], ["O", 0.5946, 0.7293, 0.9604], ["Mg", 0.7189, 0.2238, 0.8227], ["O", 0.3198, 0.7865, 0.9026], ["Mg", 0.8514, 0.3995, 0.5346], ["O", 0.3959, 0.8745, 0.9835], ["O", 0.5603, 0.2026, 0.9472], ["O", 0.9003, 0.3276, 0.5879], ["Mg", 0.3501, 0.4451, 0.9125], ["Mg", 0.493, 0.0506, 0.7893], ["O", 0.9469, 0.4105, 0.8206], ["Mg", 0.1175, 0.9166, 0.5932], ["O", 0.0591, 0.0292, 0.4878], ["O", 0.8855, 0.8677, 0.9748], ["O", 0.7609, 0.5757, 0.8798], ["O", 0.2747, 0.8143, 0.5967], ["O", 0.7275, 0.9202, 0.6433], ["O", 0.4916, 0.9964, 0.9029], ["O", 0.5659, 0.1228, 0.4923], ["O", 0.1784, 0.862, 0.7759], ["O", 0.4439, 0.4519, 0.8091], ["O", 0.3393, 0.5316, 0.5598], ["Mg", 0.9593, 0.3428, 0.703], ["Mg", 0.3448, 0.8561, 0.5301], ["O", 0.6459, 0.6799, 0.7968], ["O", 0.7439, 0.6891, 0.4911], ["Ti", 0.6951, 0.1564, 0.9142], ["O", 0.7169, 0.057, 0.8624], ["O", 0.073, 0.6098, 0.4777], ["O", 0.347, 0.9755, 0.4816], ["O", 0.6271, 0.3642, 0.7256], ["O", 0.589, 0.1984, 0.7776], ["O", 0.0756, 0.2158, 0.9561], ["O", 0.699, 0.504, 0.9535], ["O", 0.2304, 0.002, 0.5528], ["O", 0.3669, 0.0071, 0.7517], ["O", 0.8924, 0.3945, 0.9755], ["Mg", 0.6852, 0.1175, 0.5386], ["Mg", 0.9398, 0.855, 0.9158], ["Ti", 0.6874, 0.2004, 0.7179], ["O", 0.2045, 0.3462, 0.803], ["Ti", 0.8711, 0.0003, 0.8441], ["Ti", 0.8494, 0.902, 0.6032], ["O", 0.4222, 0.1267, 0.6318], ["O", 0.2068, 0.4327, 0.7067], ["O", 0.8723, 0.6529, 0.8042], ["O", 0.2826, 0.6057, 0.6575], ["Mg", 0.5908, 0.5446, 0.6284], ["O", 0.8942, 0.405, 0.4745], ["Mg", 0.655, 0.9069, 0.8952], ["O", 0.2318, 0.2214, 0.5007], ["O", 0.8755, 0.8918, 0.4651], ["O", 0.3917, 0.3561, 0.4676], ["Ti", 0.2762, 0.6444, 0.602]]}, "structure_after_r2scan": {"lattice_angstrom": [[11.336, 0.0, 0.0], [0.0, 11.336, 0.0], [0.0, 0.0, 31.792]], "sites_fractional": [["Ga", 0.9814, 0.9794, 0.4351], ["Ga", 0.266, 0.2672, 0.4436], ["Ga", 0.9851, 0.5042, 0.4438], ["Ga", 0.1931, 0.7125, 0.4556], ["Ga", 0.4796, 0.0258, 0.4536], ["Ga", 0.7744, 0.2921, 0.4534], ["Ga", 0.4726, 0.4807, 0.4415], ["Ga", 0.768, 0.7686, 0.4424], ["As", 0.1209, 0.3779, 0.4029], ["As", 0.3707, 0.1275, 0.3985], ["As", 0.1267, 0.862, 0.4004], ["As", 0.3564, 0.629, 0.4068], ["As", 0.6289, 0.3789, 0.4022], ["As", 0.8661, 0.1364, 0.4044], ["As", 0.6101, 0.8829, 0.4087], ["As", 0.8711, 0.6294, 0.3969], ["Ga", 0.9992, 0.2496, 0.3578], ["Ga", 0.2488, 0.9959, 0.3566], ["Ga", 0.0, 0.7483, 0.3544], ["Ga", 0.2478, 0.4999, 0.3576], ["Ga", 0.5031, 0.2513, 0.3569], ["Ga", 0.7412, 0.0006, 0.3602], ["Ga", 0.4961, 0.752, 0.3608], ["Ga", 0.7488, 0.5008, 0.3555], ["As", 0.125, 0.125, 0.312], ["As", 0.375, 0.375, 0.312], ["As", 0.125, 0.625, 0.312], ["As", 0.375, 0.875, 0.312], ["As", 0.625, 0.125, 0.312], ["As", 0.875, 0.375, 0.312], ["As", 0.625, 0.625, 0.312], ["As", 0.875, 0.875, 0.312], ["Ga", 0.0, 0.0, 0.2674], ["Ga", 0.25, 0.25, 0.2674], ["Ga", 0.0, 0.5, 0.2674], ["Ga", 0.25, 0.75, 0.2674], ["Ga", 0.5, 0.0, 0.2674], ["Ga", 0.75, 0.25, 0.2674], ["Ga", 0.5, 0.5, 0.2674], ["Ga", 0.75, 0.75, 0.2674], ["As", 0.125, 0.375, 0.2229], ["As", 0.375, 0.125, 0.2229], ["As", 0.125, 0.875, 0.2229], ["As", 0.375, 0.625, 0.2229], ["As", 0.625, 0.375, 0.2229], ["As", 0.875, 0.125, 0.2229], ["As", 0.625, 0.875, 0.2229], ["As", 0.875, 0.625, 0.2229], ["Ga", 0.0, 0.25, 0.1783], ["Ga", 0.25, 0.0, 0.1783], ["Ga", 0.0, 0.75, 0.1783], ["Ga", 0.25, 0.5, 0.1783], ["Ga", 0.5, 0.25, 0.1783], ["Ga", 0.75, 0.0, 0.1783], ["Ga", 0.5, 0.75, 0.1783], ["Ga", 0.75, 0.5, 0.1783], ["As", 0.125, 0.125, 0.1337], ["As", 0.375, 0.375, 0.1337], ["As", 0.125, 0.625, 0.1337], ["As", 0.375, 0.875, 0.1337], ["As", 0.625, 0.125, 0.1337], ["As", 0.875, 0.375, 0.1337], ["As", 0.625, 0.625, 0.1337], ["As", 0.875, 0.875, 0.1337], ["Ga", 0.0003, 0.0018, 0.0872], ["Ga", 0.2499, 0.2489, 0.0894], ["Ga", 0.0012, 0.5021, 0.0895], ["Ga", 0.2545, 0.7443, 0.0876], ["Ga", 0.5043, 0.9989, 0.09], ["Ga", 0.7512, 0.243, 0.0879], ["Ga", 0.5036, 0.4976, 0.0887], ["Ga", 0.7541, 0.7472, 0.0892], ["As", 0.1256, 0.3763, 0.0459], ["As", 0.3844, 0.1283, 0.0449], ["As", 0.1262, 0.8695, 0.0424], ["As", 0.3841, 0.6191, 0.0413], ["As", 0.6238, 0.367, 0.0433], ["As", 0.8777, 0.127, 0.0399], ["As", 0.6353, 0.8796, 0.0461], ["As", 0.8823, 0.6275, 0.0427], ["Ga", 0.9858, 0.2807, 0.9982], ["Ga", 0.2749, 0.9832, 0.0061], ["Ga", 0.9953, 0.7586, 0.994], ["Ga", 0.2694, 0.4716, 0.0005], ["Ga", 0.4889, 0.2605, 0.9945], ["Ga", 0.7767, 0.9727, 0.9975], ["Ga", 0.5069, 0.7636, 0.0027], ["Ga", 0.7716, 0.4789, 0.0049], ["Mg", 0.9189, 0.9414, 0.5171], ["O", 0.2725, 0.5411, 0.8645], ["Mg", 0.187, 0.6558, 0.9167], ["Mg", 0.5623, 0.0162, 0.6301], ["O", 0.3253, 0.2621, 0.8953], ["Mg", 0.9768, 0.166, 0.9066], ["O", 0.9572, 0.9518, 0.6352], ["O", 0.0076, 0.2346, 0.752], ["O", 0.9747, 0.833, 0.559], ["Mg", 0.4352, 0.7215, 0.6764], ["O", 0.5839, 0.2222, 0.8675], ["Mg", 0.7192, 0.7422, 0.6712], ["Mg", 0.418, 0.6736, 0.8664], ["O", 0.2289, 0.5222, 0.9492], ["Mg", 0.6731, 0.9413, 0.7264], ["O", 0.145, 0.095, 0.7933], ["O", 0.7634, 0.0947, 0.7448], ["O", 0.1862, 0.0289, 0.6287], ["O", 0.2129, 0.1193, 0.7058], ["O", 0.5245, 0.4971, 0.4961], ["O", 0.4023, 0.9058, 0.6638], ["O", 0.7292, 0.3848, 0.8038], ["O", 0.803, 0.002, 0.5577], ["Ti", 0.4837, 0.2572, 0.6082], ["O", 0.4521, 0.5289, 0.6862], ["Mg", 0.9753, 0.7745, 0.7716], ["O", 0.6203, 0.1527, 0.596], ["O", 0.2121, 0.7658, 0.5086], ["Mg", 0.234, 0.2149, 0.947], ["O", 0.8708, 0.4615, 0.7341], ["Ti", 0.8467, 0.4791, 0.7902], ["O", 0.715, 0.2767, 0.5088], ["Ti", 0.4925, 0.3401, 0.7617], ["O", 0.3692, 0.3123, 0.7281], ["O", 0.3836, 0.1002, 0.8398], ["Ti", 0.0144, 0.257, 0.8123], ["Ti", 0.2091, 0.0529, 0.5018], ["O", 0.977, 0.4659, 0.6493], ["Mg", 0.8037, 0.4219, 0.9184], ["Ti", 0.274, 0.7336, 0.7756], ["Mg", 0.9293, 0.0662, 0.7605], ["O", 0.4617, 0.6735, 0.6163], ["O", 0.0296, 0.9682, 0.7189], ["Ti", 0.1876, 0.0008, 0.752], ["O", 0.8601, 0.5467, 0.5568], ["Ti", 0.949, 0.8357, 0.6839], ["Ti", 0.4708, 0.5803, 0.541], ["O", 0.7142, 0.0122, 0.9452], ["Mg", 0.1905, 0.2684, 0.7404], ["Mg", 0.2321, 0.2014, 0.6343], ["Ti", 0.4505, 0.1578, 0.8868], ["O", 0.3982, 0.7486, 0.8115], ["Mg", 0.2344, 0.186, 0.8398], ["O", 0.81, 0.2441, 0.9097], ["O", 0.8155, 0.8471, 0.7123], ["O", 0.2089, 0.5854, 0.7791], ["Ti", 0.6147, 0.6157, 0.9188], ["Ti", 0.2702, 0.4711, 0.8126], ["Ti", 0.5301, 0.765, 0.7663], ["O", 0.9058, 0.9192, 0.7976], ["O", 0.7823, 0.2701, 0.6814], ["O", 0.8805, 0.1509, 0.8202], ["O", 0.0355, 0.2308, 0.656], ["O", 0.592, 0.36, 0.6285], ["Mg", 0.3872, 0.0628, 0.6963], ["Mg", 0.0643, 0.0653, 0.6699], ["Mg", 0.5591, 0.7918, 0.5849], ["O", 0.7198, 0.5731, 0.6553], ["Ti", 0.3598, 0.9116, 0.9282], ["Ti", 0.7388, 0.691, 0.8413], ["O", 0.1094, 0.6111, 0.5843], ["O", 0.5868, 0.7734, 0.7104], ["O", 0.58, 0.0804, 0.6923], ["O", 0.046, 0.7327, 0.9393], ["Mg", 0.7339, 0.4466, 0.6954], ["O", 0.5785, 0.9127, 0.7784], ["O", 0.6133, 0.5524, 0.5684], ["O", 0.4753, 0.7334, 0.5298], ["O", 0.3472, 0.3397, 0.6387], ["Mg", 0.275, 0.3501, 0.5457], ["O", 0.2647, 0.036, 0.9473], ["Mg", 0.0884, 0.5616, 0.6877], ["O", 0.4794, 0.546, 0.9077], ["O", 0.8044, 0.8258, 0.8715], ["Ti", 0.7339, 0.6313, 0.5387], ["O", 0.5923, 0.7341, 0.8735], ["O", 0.0803, 0.2192, 0.8631], ["Ti", 0.329, 0.9467, 0.6164], ["Mg", 0.7375, 0.2632, 0.6209], ["Ti", 0.0158, 0.3369, 0.6146], ["O", 0.4568, 0.9331, 0.5799], ["O", 0.957, 0.9996, 0.8893], ["O", 0.8797, 0.747, 0.6385], ["O", 0.7327, 0.7679, 0.5662], ["O", 0.3725, 0.735, 0.733], ["O", 0.3518, 0.3381, 0.9756], ["Mg", 0.871, 0.5812, 0.6203], ["O", 0.0235, 0.7142, 0.711], ["O", 0.4379, 0.2933, 0.5558], ["Mg", 0.0631, 0.6933, 0.533], ["Mg", 0.5265, 0.2908, 0.5014], ["O", 0.1519, 0.3085, 0.5867], ["Ti", 0.324, 0.4395, 0.6824], ["O", 0.5892, 0.7483, 0.9531], ["Mg", 0.7036, 0.2157, 0.8187], ["O", 0.3106, 0.7783, 0.9029], ["Mg", 0.8425, 0.3827, 0.5329], ["O", 0.3878, 0.8708, 0.9839], ["O", 0.5488, 0.1972, 0.945], ["O", 0.8771, 0.3055, 0.5867], ["Mg", 0.3436, 0.4379, 0.9132], ["Mg", 0.4714, 0.0412, 0.7919], ["O", 0.9647, 0.4061, 0.8198], ["Mg", 0.0979, 0.9138, 0.592], ["O", 0.052, 0.0237, 0.4867], ["O", 0.8812, 0.8652, 0.9759], ["O", 0.7486, 0.5672, 0.8792], ["O", 0.2451, 0.8051, 0.6012], ["O", 0.6844, 0.8883, 0.6298], ["O", 0.4847, 0.9862, 0.9048], ["O", 0.5571, 0.1137, 0.4918], ["O", 0.153, 0.841, 0.7757], ["O", 0.4256, 0.4438, 0.8006], ["O", 0.3248, 0.5247, 0.5603], ["Mg", 0.9605, 0.3326, 0.7034], ["Mg", 0.3476, 0.8565, 0.53], ["O", 0.6363, 0.6746, 0.7946], ["O", 0.7348, 0.6632, 0.4842], ["Ti", 0.6864, 0.1458, 0.913], ["O", 0.7065, 0.0428, 0.8637], ["O", 0.0708, 0.6105, 0.4752], ["O", 0.3406, 0.972, 0.4804], ["O", 0.6118, 0.3595, 0.7249], ["O", 0.5587, 0.1928, 0.7756], ["O", 0.0671, 0.2128, 0.9556], ["O", 0.6938, 0.513, 0.9553], ["O", 0.2211, 0.994, 0.552], ["O", 0.3486, 0.9948, 0.753], ["O", 0.8846, 0.3923, 0.9753], ["Mg", 0.6757, 0.1122, 0.5375], ["Mg", 0.9301, 0.8468, 0.9167], ["Ti", 0.6712, 0.1954, 0.7173], ["O", 0.1998, 0.3263, 0.8023], ["Ti", 0.8572, 0.9885, 0.8454], ["Ti", 0.8297, 0.8845, 0.5982], ["O", 0.4017, 0.1208, 0.6328], ["O", 0.1654, 0.4129, 0.7062], ["O", 0.8678, 0.647, 0.8048], ["O", 0.2415, 0.5825, 0.656], ["Mg", 0.5618, 0.5324, 0.6322], ["O", 0.8917, 0.3967, 0.4731], ["Mg", 0.6427, 0.8884, 0.9015], ["O", 0.2276, 0.2163, 0.4989], ["O", 0.8718, 0.8817, 0.4626], ["O", 0.3942, 0.3484, 0.4623], ["Ti", 0.2531, 0.6344, 0.6016]]}, "definitions": "The barrier for holes is the channel's valence edge less the insulator's, and that for electrons is the insulator's conduction edge less the channel's. By our own rule, the glass's valence edge passes over one filled level for every 20 anions, which in oxides usually puts it 0.2 to 0.7 eV under the highest, and with nitrogen can put it further. Its conduction edge passes over up to as many empty levels that are spread over fewer than ten atoms.", "run_times": ["r²SCAN and HSE06 on the channel's crystal in our DFT code (8 atoms): 46 s on 16 vCPUs (Intel Xeon).", "melt, quench and vibrations of the glass with PET-MAD, 6 runs (120 atoms): 4,976 to 8,808 s each on 4 vCPUs (AMD EPYC).", "r²SCAN relaxation of the glass in our DFT code, 6 runs (120 atoms): 245 to 860 s each on 16 vCPUs (AMD EPYC, Intel Xeon).", "levels of the glass in our DFT code, once with HSE06 and twice with dielectric-dependent PBE0, 6 runs (120 atoms): 356 to 1,437 s each on 16 vCPUs (AMD EPYC, Intel Xeon).", "melt and quench of the insulator on the channel with PET-MAD, 10 runs (244 atoms): 561 to 2,334 s each on 16 vCPUs (AMD EPYC, Intel Xeon).", "r²SCAN relaxation of the stack in our DFT code, 10 runs (244 atoms): 209 to 630 s each on 16 vCPUs (AMD EPYC, Intel Xeon)."]}